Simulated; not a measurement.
{"formula": "BiInO4", "space_group": "P2/c", "property": "lattice thermal conductivity", "of": {"temperature_K": 300}, "method": {"name": "the phonons' Boltzmann equation with three-phonon, four-phonon and isotope scattering, and wave-like tunnelling between branches, on forces from r²SCAN", "program": "The DFT code, phono3py 4.13 and FourPhonon 1.3, with our own scripts for the force constants", "known_error": "In our test of r²SCAN near 300 K on 44 crystals that are bonded in three dimensions, it lay typically 13% above single crystals' measured values and 50% above polycrystals', and one in ten was off by a factor of 2."}, "notes": ["The conductivity is a mean over directions, for the perfect lattice as it is at 0 K, whether or not that survives to this temperature.", "The force constants were fitted to the forces in 118 randomly displaced supercells, without the long-range forces of Born charges, for which the crystal's gap in r²SCAN is too narrow.", "The strongest bonds set the cubic forces' share, which says little of a loosely held atom.", "The carriers' medians are weighted by the heat that each mode carries, and that of the free path needn't be the product of the other two. These medians follow whichever modes still carry the heat, so more scattering can raise them.", "Branches are counted from the lowest at each wavevector.", "The phonons' mesh has 729 wavevectors, and a listed mode's share of the heat is that of all its equivalent wavevectors together. The modes nearest Γ also stand for the longer waves that the mesh misses, so their shares, and those of the lowest frequencies, depend on the mesh.", "Tunnelling between branches is in the conductivity, and is left out of the shares of the heat and of the medians.", "The crystal is taken as perfectly ordered, and any mixing of its elements on one kind of site, as in a solid solution, would usually lower the conductivity, and greatly if their masses differ widely.", "Wavevectors q are in the reciprocal axes of the conventional cell.", "The vibrations are calculated without spin–orbit coupling, which can shift them with such heavy atoms.", "The remaining notes are on the crystal's structure and ground state.", "The gap of an oxide of Zn, Cd, In or tetravalent Sn in r²SCAN is often half the real one."], "structure": {"cell": {"a": 4.947, "b": 5.876, "c": 5.395, "beta": 91.66}, "sites": [["Bi", "2e", 0, 0.1746, 0.25], ["In", "2f", 0.5, 0.6725, 0.25], ["O", "4g", 0.2277, 0.0991, 0.9301], ["O", "4g", 0.2663, 0.3965, 0.4183]], "relaxed_in": "r²SCAN", "starting_structure": "a calculated one from the Open Quantum Materials Database"}, "values": {"conductivity_W_per_m_K": 11, "conductivity_by_axis_W_per_m_K": {"a": 12, "b": 9.2, "c": 13}, "isotopically_pure_conductivity_W_per_m_K": 11, "conductivity_in_100_nm_grains_W_per_m_K": 6.7, "conductivity_by_axis_within_one_100_nm_grain_W_per_m_K": {"a": 7.0, "b": 5.4, "c": 7.8}, "frequency_below_which_heat_is_carried_in_100_nm_grains_cm-1": {"50%": 83, "90%": 236}, "percent_of_heat_by_the_lowest_three_branches_in_100_nm_grains": 57, "lattice_thermal_diffusivity_mm2_per_s": 4.5, "isochoric_heat_capacity_MJ_per_m3_K": 2.51, "heat_carriers": {"median_free_path_nm": 58, "median_speed_km_per_s": 2.4, "median_lifetime_ps": 21, "percent_of_heat_capacity_that_carries_half_the_heat": 1.2}, "frequency_below_which_heat_is_carried_cm-1": {"50%": 59, "90%": 181}, "percent_of_heat_by_frequency_cm-1": {"0 to 25": 10, "25 to 50": 30, "50 to 75": 24, "75 to 100": 11, "100 to 125": 7, "125 to 150": 4, "150 to 175": 3, "175 to 200": 2, "200 to 225": 2, "225 to 250": 2, "over 250": 5}, "percent_of_heat_by_branch": {"1": 25, "2": 23, "3": 25, "4": 4, "5": 3, "6": 3, "7 to 36": 18}, "modes_that_carry_the_most_heat": [{"branch": 3, "at": "q = (0, 0, 1/9)", "equivalent_wavevectors": 2, "frequency_cm-1": 36, "speed_km_per_s": 5.1, "lifetime_ps": 100, "percent_of_heat": 3.2}, {"branch": 3, "at": "q = (1/9, 0, 0)", "equivalent_wavevectors": 2, "frequency_cm-1": 38, "speed_km_per_s": 5.0, "lifetime_ps": 85, "percent_of_heat": 2.8}, {"branch": 3, "at": "q = (0, 1/9, 0)", "equivalent_wavevectors": 2, "frequency_cm-1": 30, "speed_km_per_s": 4.7, "lifetime_ps": 100, "percent_of_heat": 2.5}, {"branch": 2, "at": "q = (0, 0, 1/9)", "equivalent_wavevectors": 2, "frequency_cm-1": 19, "speed_km_per_s": 2.8, "lifetime_ps": 200, "percent_of_heat": 1.9}, {"branch": 3, "at": "q = (0, 1/9, 1/9)", "equivalent_wavevectors": 4, "frequency_cm-1": 45, "speed_km_per_s": 4.7, "lifetime_ps": 42, "percent_of_heat": 1.8}, {"branch": 1, "at": "q = (0, 1/9, 1/9)", "equivalent_wavevectors": 4, "frequency_cm-1": 25, "speed_km_per_s": 2.7, "lifetime_ps": 120, "percent_of_heat": 1.8}, {"branch": 1, "at": "q = (1/9, 0, 0)", "equivalent_wavevectors": 2, "frequency_cm-1": 22, "speed_km_per_s": 2.9, "lifetime_ps": 150, "percent_of_heat": 1.7}, {"branch": 3, "at": "q = (1/9, 1/9, 0)", "equivalent_wavevectors": 4, "frequency_cm-1": 52, "speed_km_per_s": 5.0, "lifetime_ps": 30, "percent_of_heat": 1.6}], "heat_capacity_weighted_anharmonic_linewidth_percent_of_frequency": 1.2, "cubic_forces_at_classical_thermal_displacements_percent_of_harmonic": 15, "four_phonon_percent_of_heat_carrying_phonons_scattering": 4, "tunnelling_percent_of_conductivity": 2}, "ground_state": {"method": "r²SCAN", "program": "dft", "energy_above_hull_meV_per_atom": 28, "magnetic_order": "none"}, "notes_on_the_results": {"notes": ["The conductivity would be 4% higher without four-phonon scattering, and unchanged in the relaxation-time approximation.", "Our own correction for the longest sound waves, which phono3py's mesh samples poorly, gives 13% of the conductivity.", "The grains' walls are taken to scatter every phonon. The conductivity in grains includes 0.25 W/(m K) of tunnelling, which was calculated again with the walls' scattering added to the modes' widths. The values by axis within one grain include tunnelling.", "By the fitted force constants, the lowest optical mode at Γ is 105 cm⁻¹, moving the atoms mostly along b, with 51% of its kinetic energy on Bi and 42% on In; and the lowest mode of the waves that double the cell, at q = (1/2, 1/2, 0), is 61 cm⁻¹, with 67% of its kinetic energy on Bi and 26% on In. A mode can be low because its atoms are heavy, so these shares needn't show which atom is held most loosely.", "A separate calculation of its harmonic spectrum, by frozen waves, found no imaginary mode at its own wavevectors."]}, "run_times": {"this_property": ["Drawing of randomly displaced supercells: 2 s on 4 vCPUs (Intel Xeon).", "r²SCAN single point, 122 runs: from 11 s (36 atoms, 60 k-points) to 89 s (60 atoms, 60 k-points) on 16 vCPUs, summing to 64 min.", "phono3py and FourPhonon, phonon Boltzmann transport with three-phonon scattering and randomly sampled four-phonon processes, after a fit of force constants to given forces (12 atoms, 729 three-phonon q-points): 7.2 min on 16 vCPUs (AMD EPYC).", "Together these used 19 vCPU-hours."]}}